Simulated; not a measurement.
{"property": "capture of carriers at a defect's level", "host": "wurtzite AlN", "formula": "AlN", "space_group": "P6_3mc", "defect": "Sr on a site of Al", "symbol": "Sr_Al", "level": "(0/-1)", "series": ["Capture at the levels of Sr_Al in wurtzite AlN", "Capture at the (0/-1) level of Sr_Al in wurtzite AlN, alone and with a neighbouring defect", "Capture at the (0/-1) level of defects on a site of Al in wurtzite AlN", "Capture at the (0/-1) level of Sr on a cation's site, in several hosts"], "method": "Every value is calculated by DFT, and not measured, in our plane-wave PAW DFT code. Each is under its method's name: the screened hybrid HSE06; DD-r²SCAN, which is r²SCAN with a share of 1/ε∞ = 0.236 of unscreened exact exchange; the middle-range hybrid HISS; or plain r²SCAN, whose gap is too narrow. The cell has 160 sites, on r²SCAN's lattice, with one mean-value k-point and smooth cutoffs centred on 480 eV (HSE06 and HISS) and 510 eV (DD-r²SCAN and r²SCAN). Each charge's start came from a search of many sites, shapes and spins in r²SCAN and HSE06. HSE06 relaxed those starts. To find two states that a downhill path joins, one charge's structure is then given the other charge and relaxed. Each method relaxed both states at those spins, and followed each along the line through the minima, with closed shells kept unpolarised. Lower electronic states were searched for at both minima's structures, and not at the other points. The points take a looser SCF tolerance than the default, which moved a test's energy by under 0.2 meV. Where the carrier leaves its orbital on the defect, the difference of the two curves is extended as a straight line. Levels have Kumagai and Oba's correction (Phys. Rev. B 89, 195205), and count from that method's own band edges. The ions beyond the cell are added, as a second vibration that a point charge displaces, to the relaxation energies, Huang–Rhys factors, light, barriers and cross-sections. Cross-sections follow Alkauskas, Yan and Van de Walle (Phys. Rev. B 90, 075202), on each method's anharmonic curves. All take HSE06's electron–phonon coupling with the bands within 26 meV of the edge, uncorrected for the cell's charge, and a point charge's Sommerfeld factor at HSE06's harmonic mean mass. That analysis is by our own code. There is no spin–orbit coupling, dispersion term, vibrational entropy or narrowing of the gap by vibrations.", "lab_check": {"result": "This kind missed most of the marks that were set before it was compared with measurements. Only its levels passed. The figures are HSE06's, mostly for Si, Ge and GaN, and no gate oxide or silicon nitride was checked.", "levels": "Passed in HSE06 and DD-r²SCAN, and missed in the other two. 55 of 57 were found, and missed by 0.13 eV on average (10% of the gap), and by up to 0.67. DD-r²SCAN's missed by 0.13, HISS's by 0.18 and r²SCAN's by 0.28. Differences within a host missed by 0.14 eV, which is 90% of their mean size, though those over 0.2 eV had the right sign in 93% of pairs. The only three in oxides (Ga₂O₃ and ZnO) were all about 0.4 eV too shallow (34 to 71% of their depth). HSE06's gaps of GaN and AlN are 8% too narrow, and the other hybrids' 5 to 16% too wide. Oxides' gaps may be further off.", "relaxation_energies": "Missed. 20 were too large by 0.17 eV on average (53% of the measured mean), as an offset and not a factor, and the other hybrids' were larger still. In GaN about 0.07 eV of that comes from how the measured ones are defined. Changes within a host were good to 28%, and those over 0.1 eV had the right sign in 96% of pairs. Ten phonon energies were 37% too low, largely as they leave out the ions beyond the cell.", "light": "Missed. All 16 energies were too low, by 0.45 eV on average (17%; DD-r²SCAN's missed by 12% and HISS's by 11%) and by up to 1.3 in ZnO, though changes over 0.2 eV within a host all had the right sign. Ten widths in GaN were within 11% on average, but their order was unreliable.", "cross_sections": "Missed badly. 30 of 44 got a value. The 16 that release under three times their relaxation energy were off by a median factor of 10, and by up to 10⁵. The other 14 were off by a median factor of about 6,000, and by up to 10¹⁰ or more, nearly all too low, as were all 7 at attractive centres.", "barriers": "Missed. The cross-sections' own had a value for only 11, which missed by 0.02 eV on average, or as much as their size. Of the 16 classical barriers on the curves, 8 were under 0.1 eV, and the rest were 0.12 to 2.3 eV. So a high barrier or a small cross-section here doesn't show that the real capture is slow."}, "known_error": "A random sample, of 69 levels of 25 defects, was repeated in HSE06 in a cell about twice as large, at one k-point. In gaps over 2 eV the levels moved by 0.3% of the gap on average, the relaxation energies by 1.5% of their mean and the barriers by 5% of theirs. In narrower gaps those were 1.3%, 7% and 27%, the last mostly in a few cases. Cross-sections typically moved under twofold, but at worst by over 10⁵ (in Ge). By the later, fuller set of those repeats, about one in nine distances between the minima, and one in seven Huang–Rhys factors, moved by 10% or more. Searching 26 crossings in all coordinates changed their barriers by about 20% of their mean, and lowered 5 by over 0.1 eV. In a small cell, VASP's HSE06 repeated 172 sums of the two relaxation energies to 0.3% of their mean in the wider gaps, and to 0.5% in the narrower. In one more it ended in another electronic state, and was 55% higher. A barrier that rests on an extended curve is rough. Searching 47 defects again, with three times the random moves, found a state that was over 0.1 eV lower at 5 of their 154 stable charges (3%), all in oxides.", "definitions": "Q is the mass-weighted distance along the straight line from the higher charge's minimum (x = 0) to the lower's (x = 1). A charge's relaxation energy is its energy at the other's structure above its own minimum. Its phonon energy is from the cell's curvature along Q about that minimum, and its Huang–Rhys factor counts the phonons in its relaxation. A barrier on the curves is the least classical energy at which the two states meet, with the carrier at its band's edge. Tunnelling or a crossing off the line can make a real activation energy far lower, and a repulsive centre's field adds to it. Marcus's is (released − λ)²/4λ, for the mean relaxation energy λ, where the two are within twofold. A capture is inverted if it releases more than the final charge's relaxation energy. Light's energies are vertical ones, between the level and that band's edge. They're given where they lie in the gap and both charges keep the carrier on the defect, and don't show that it glows. A width is at half height, for a Gaussian. It takes one vibration along the line for all those in the cell, and so is narrower than they would give wherever soft and stiff ones both take part. A cross-section is for direct capture by many phonons alone, into one final structure, and is the coefficient over √(3kT/m), with the density-of-states mass. It leaves out capture through excited or hydrogen-like states, other vibrations, Auger capture and light, so a real one can be far larger. The carrier is taken to be in its band, though many oxides trap holes by themselves. A host's atom between the sites, with an empty site beside it, has sometimes just swung aside by about 1 Å, with its bonds whole. A small v is a vacancy.", "notes_with_values_in_HSE06_unless_they_name_another_method": ["Some of these results are doubtful; see the notes after them."], "band_gap_eV": {"HSE06": 5.59, "DD-r²SCAN": 6.65, "HISS": 6.62, "r²SCAN": 4.91}, "level_above_valence_band_eV": {"HSE06": 1.29, "DD-r²SCAN": 1.84, "HISS": 1.75, "r²SCAN": 0.86}, "distance_between_the_minima_u½Å": {"HSE06": 2.19, "DD-r²SCAN": 2.15, "HISS": 2.08, "r²SCAN": 2.14}, "longest_move_of_an_atom_Å": {"HSE06": 0.17, "DD-r²SCAN": 0.16, "HISS": 0.16, "r²SCAN": 0.17}, "part_of_each_relaxation_energy_from_ions_beyond_the_cell_eV": 0.2, "states": [{"charge": 0, "net_spin_μB": 1, "structure_in_HSE06": "One Sr lies on a 4-fold site of Al, with 5 N at 2.28 to 2.95 Å.", "relaxation_energy_eV": {"HSE06": 0.72, "DD-r²SCAN": 0.87, "HISS": 0.92, "r²SCAN": 0.47}, "phonon_energy_meV": {"HSE06": 32, "DD-r²SCAN": 35, "HISS": 37, "r²SCAN": 27}, "Huang_Rhys_factor": {"HSE06": 18.0, "DD-r²SCAN": 21.0, "HISS": 21.0, "r²SCAN": 12.0}}, {"charge": -1, "net_spin_μB": 0, "structure_in_HSE06": "One Sr lies on a 4-fold site of Al, with 5 N at 2.29 to 3.05 Å.", "relaxation_energy_eV": {"HSE06": 0.85, "DD-r²SCAN": 0.92, "HISS": 0.95, "r²SCAN": 0.72}, "phonon_energy_meV": {"HSE06": 35, "DD-r²SCAN": 37, "HISS": 39, "r²SCAN": 31}, "Huang_Rhys_factor": {"HSE06": 21.0, "DD-r²SCAN": 21.0, "HISS": 21.0, "r²SCAN": 18.0}}], "electron_capture": {"reaction": "Sr_Al(0) + e⁻ → Sr_Al(-1)", "centre": "neutral", "energy_released_eV": {"HSE06": 4.3, "DD-r²SCAN": 4.8, "HISS": 4.87, "r²SCAN": 4.05}, "barrier_on_the_curves_eV": {"HSE06": "over 2.5", "DD-r²SCAN": "over 2.5", "HISS": "over 2.5", "r²SCAN": "over 2.5"}, "Marcus's_barrier_eV": {"HSE06": "over 2.5", "DD-r²SCAN": "over 2.5", "HISS": "over 2.5", "r²SCAN": "over 2.5"}, "emitted_light_eV": {"HSE06": 3.45, "DD-r²SCAN": 3.89, "HISS": 3.91, "r²SCAN": 3.33}, "its_width_at_0_K_eV": {"HSE06": 0.5, "DD-r²SCAN": 0.52, "HISS": 0.53, "r²SCAN": 0.47}, "absorbed_light_that_frees_the_carrier_eV": {"HSE06": 5.02, "DD-r²SCAN": 5.67, "HISS": 5.79, "r²SCAN": 4.52}, "doubts_on_the_cross_section": "In HSE06 the capture releases over three times its relaxation energy, where one vibration gives far too little, and other routes usually take over.", "direct_multiphonon_cross_section_at_300_K_cm²": {"HSE06": "under 1e-24", "DD-r²SCAN": "under 1e-24", "HISS": "under 1e-24", "r²SCAN": "under 1e-24"}, "in_HSE06": {"coupling_eV_per_u½Å": 0.014, "coupling_taken_at": "Sr_Al(0)", "Sommerfeld_factor_at_300_K": 1.0}}, "hole_capture": {"reaction": "Sr_Al(-1) + h⁺ → Sr_Al(0)", "centre": "attractive", "energy_released_eV": {"HSE06": 1.29, "DD-r²SCAN": 1.84, "HISS": 1.75, "r²SCAN": 0.86}, "barrier_rests_on_an_extended_curve_in": "HSE06, DD-r²SCAN, HISS and r²SCAN", "Marcus's_barrier_eV": {"HSE06": 0.08, "DD-r²SCAN": 0.25, "HISS": 0.18, "r²SCAN": 0.03}, "emitted_light_eV": {"HSE06": 0.58, "DD-r²SCAN": 0.98, "HISS": 0.83, "r²SCAN": 0.39}, "its_width_at_0_K_eV": {"DD-r²SCAN": 0.49, "HISS": 0.52}, "absorbed_light_that_frees_the_carrier_eV": {"HSE06": 2.15, "DD-r²SCAN": 2.76, "HISS": 2.71, "r²SCAN": 1.58}, "doubts_on_the_cross_section": "With the coupling at Sr_Al(-1) instead, HSE06 gives 1.5e-15 cm², though that coupling may be another orbital's.", "direct_multiphonon_cross_section_at_300_K_cm²": {"HSE06": 2.1e-14, "DD-r²SCAN": 3.2e-16, "HISS": 2.2e-15, "r²SCAN": 2.5e-14}, "its_range_among_the_hybrids_in_decades": 1.8, "in_HSE06": {"coupling_eV_per_u½Å": 0.028, "coupling_taken_at": "Sr_Al(0)", "Sommerfeld_factor_at_300_K": 16.0, "coefficient_at_300_K_cm³_per_s": 1.9e-07, "cross_section_cm²": {"150 K": 2.8e-14, "450 K": 2e-14}, "its_activation_energy_near_300_K_eV": 0.0}}, "agreement_between_methods": {"the_level_lies": {"in the gap's lower half": "HSE06, DD-r²SCAN, HISS and r²SCAN"}, "the_lower_barrier_on_the_curves_is": {"the hole's": "HSE06, DD-r²SCAN, HISS and r²SCAN"}, "the_electron's_capture_is": {"inverted": "HSE06, DD-r²SCAN, HISS and r²SCAN"}, "the_hole's_capture_is": {"inverted": "HSE06, DD-r²SCAN, HISS and r²SCAN"}, "range_of_λ_among_the_hybrids_as_percent_of_its_mean": 18}, "atoms_in_HSE06": {"orbital_that_takes_the_carrier": "By Löwdin's projections at x = 0.5 and one k-point, which can make like atoms differ, it has 64% on N1 (mostly p), 6% on Sr1 (mostly d) and 6% on N8 (mostly p), and 3% on the half of the atoms that is furthest from the defect.", "bonds_and_near_distances_that_change_most_Å_from_0_to_-1": ["Al2–N1 1.935 → 1.827", "N5–Sr1 2.949 → 3.047", "N1–Al3 1.901 → 1.818", "Al1–N1 1.897 → 1.817", "Al1–N6 1.875 → 1.913", "Al1–N7 1.881 → 1.917"], "columns": "atom | place at x = 0, in Å from the defect's middle | move to x = 1, in Å | moments at x = 0 and 1, in μB | Bader charges likewise", "nearest_atoms": ["Sr1 | 0.00 0.00 0.00 | 0.13 -0.08 0.08 | 0.08 0.00 | 1.42 1.40", "N1 | -1.87 1.09 -0.72 | 0.13 -0.07 0.05 | 0.65 0.00 | -1.79 -2.39", "N2 | 1.96 0.99 -0.64 | 0.04 0.03 -0.03 | 0.01 0.00 | -2.37 -2.39", "N3 | 0.14 -2.19 -0.65 | -0.01 -0.06 -0.03 | 0.01 0.00 | -2.38 -2.39", "N4 | 0.13 -0.07 2.33 | -0.01 0.00 0.10 | 0.01 0.00 | -2.40 -2.41", "N5 | 0.12 -0.06 -2.95 | 0.01 -0.01 -0.02 | 0.01 0.00 | -2.47 -2.48", "Al1 | -3.12 -0.09 0.08 | 0.08 0.06 -0.04 | 0.02 0.00 | 2.48 2.48", "Al2 | -1.49 0.87 -2.60 | 0.01 0.00 0.13 | 0.02 0.00 | 2.48 2.48", "Al3 | -1.48 2.77 0.08 | -0.01 -0.10 -0.04 | 0.02 0.00 | 2.48 2.48", "N6 | -2.96 -1.86 -0.54 | -0.01 0.00 0.00 | 0.00 0.00 | -2.48 -2.48", "N7 | -2.96 -0.06 1.96 | -0.01 0.01 0.00 | 0.00 0.00 | -2.48 -2.48", "N8 | -4.58 0.84 -0.55 | -0.01 -0.01 0.01 | 0.05 0.00 | -2.45 -2.49"]}, "curves_in_HSE06": {"columns": "x | Q in u½Å | the cell's energy in eV above its own minimum, of Sr_Al(0) | of Sr_Al(-1). Brackets mark a point that the curve leaves out, as one charge's electrons are changing their state there or before it, and a dash one that wasn't obtained.", "points": ["-2.15 | -4.70 | 2.587 | 5.723", "-1.56 | -3.41 | 1.391 | 3.916", "-1.01 | -2.21 | 0.595 | 2.497", "-0.49 | -1.07 | 0.140 | 1.408", "0.00 | 0.00 | 0.000 | 0.653", "0.25 | 0.55 | 0.037 | 0.372", "0.50 | 1.10 | 0.147 | 0.167", "0.75 | 1.64 | 0.322 | 0.042", "1.00 | 2.19 | (0.517) | 0.000", "1.46 | 3.19 | (0.727) | 0.145", "1.92 | 4.22 | – | 0.606", "2.40 | 5.25 | – | 1.406", "2.89 | 6.32 | – | 2.606"]}, "host_crystal": {"primitive_cell_Å": ["3.1071 0.0000 0.0000", "-1.5536 2.6908 0.0000", "0.0000 0.0000 4.9789"], "supercell_matrix": [[-4, 0, 0], [1, -2, 2], [2, 5, 0]], "nearest_image_Å": 12.4, "means_over_directions_in_r²SCAN": {"optical_permittivity": 4.24, "static_permittivity": 8.23, "mean_longitudinal_optical_phonon_meV": 113}, "masses_of_one_band_and_valley_in_HSE06": {"electron": {"density_of_states": 0.3, "harmonic_mean": 0.3}, "hole": {"density_of_states": 1.6, "harmonic_mean": 0.64}}}, "notes_on_the_results": {"notes_with_values_in_HSE06_unless_they_name_another_method": ["In HSE06 the carrier changes its orbital on the defect between the minima. The curves keep to one orbital, so barriers beyond that change are less sure."]}, "run_times": ["HSE06 relaxation and search for lower electronic states in our DFT code, 3 runs (160 atoms): 17 to 28 s each on one H100.", "HSE06 in our DFT code: both charges' relaxations, the points of both curves, and the searches for lower electronic states (160 atoms): 108 s on one H100.", "HSE06 relaxation of the perfect supercell, and band edges in the primitive cell, in our DFT code (160 atoms): 16 s on one H200.", "HSE06 electron–phonon couplings with the band edges in our DFT code (160 atoms): 83 s on one H100.", "DD-r²SCAN in our DFT code: both charges' relaxations, the points of both curves, and the searches for lower electronic states (160 atoms): 146 s on one H100.", "DD-r²SCAN relaxation of the perfect supercell, and band edges in the primitive cell, in our DFT code (160 atoms): 17 s on one H200.", "HISS in our DFT code: both charges' relaxations, the points of both curves, and the searches for lower electronic states (160 atoms): 151 s on one H100.", "HISS relaxation of the perfect supercell, and band edges in the primitive cell, in our DFT code (160 atoms): 34 s on one H200.", "r²SCAN in our DFT code: both charges' relaxations, the points of both curves, and the searches for lower electronic states (160 atoms): 473 s on 32 vCPUs (AMD EPYC 9755).", "r²SCAN relaxation of the perfect supercell, and band edges in the primitive cell, in our DFT code (160 atoms): 12 s on one H200."]}